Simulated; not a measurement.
{"formula": "CuBS2", "space_group": "P2_1", "property": "refractive index and optical absorption", "method": {"name": "r²SCAN by independent particles, moved to HSE06's gap, without excitons, local fields, phonons or spin–orbit coupling", "program": "dft", "known_error": "In our tests on 54 crystals with direct gaps over 1.2 eV, it missed the refractive index measured below the gap by 3% on average, while Abbe numbers were about a quarter too high, and absorption near the edge was often only half the measured."}, "notes": ["The onsets share the error of HSE06's gap. In our tests on 80 compounds of Cu or Ag, HSE06 missed the measured gap by 0.35 eV on average, and was usually too narrow.", "Coordinates of k are in the reciprocal axes of the conventional cell.", "The remaining notes are on the crystal's structure and ground state.", "r²SCAN puts Cu's and Ag's filled d levels too high, so such a compound's gap is typically 0.6 to 1.1 eV too narrow, and can close."], "caution": "The crystal's structure or ground state is in some doubt; see the notes after the results.", "structure": {"cell": {"a": 3.927, "b": 4.74, "c": 6.786, "beta": 91.99}, "sites": [["Cu", "2a", 0.2232, 0, 0.1465], ["B", "2a", 0.0788, 0.1446, 0.63], ["S", "2a", 0.1968, 0.3287, 0.3977], ["S", "2a", 0.2686, 0.2554, 0.8613]], "relaxed_in": "r²SCAN", "starting_structure": "a calculated one from the Alexandria database"}, "values": {"refractive_index_at_long_wavelengths": 2.73, "electronic_permittivity": 7.46, "refractive_index_at_589_nm": 3.38, "refractive_index_at_589_nm_by_polarisation": {"along b": 3.13, "at 12° from a": 3.25, "at 14° from c": 3.73}, "birefringence_at_long_wavelengths": 0.201, "birefringence_at_589_nm": 0.598, "abbe_number": null, "onset_of_direct_absorption_at_1_per_μm_eV": 2.0, "onset_above_band_gap_eV": 0.02, "onset_of_direct_absorption_at_10_per_μm_eV": 2.18, "direct_absorption_at_589_nm_per_μm": 4.6, "efficiency_of_an_ideal_solar_cell_0.5_μm_thick_by_direct_absorption_percent": 22.4}, "ground_state": {"method": "r²SCAN", "program": "dft", "energy_above_hull_meV_per_atom": 68, "magnetic_order": "none"}, "notes_on_the_results": {"notes": ["Every transition is moved up by 0.79 eV, which makes the least direct gap 2.00 eV, as in HSE06. That is also its band gap, to within 0.02 eV.", "The transition across r²SCAN's least direct gap, at a point near k = (0.03, 0.29, 0.11), is weak: its Kane energy 2|p|²/m is 0.33 eV, as a mean over polarisations. No transition at that point up to 3.0 eV higher has a mean Kane energy of 1 eV.", "Some polarisation reaches 1 per μm at 2.00 eV, and at 2.10 eV all of them do, a spread of 0.09 eV. The first polarisation lies at 29° from a and the last along b, 90° apart.", "Up to 9 eV, the mean ε₂, smoothed, has peaks of 7.5 at 3.9 eV and 7.6 at 6.2 eV.", "Light of 589 nm lies above the direct gap, so the index there is the real part of a complex one, which we haven't tested and which can change fast with the wavelength. The mean index doesn't rise from 656 nm to 486, where it is 3.12 and 3.04, so it has no Abbe number.", "Sunlight (AM1.5G) offers 15.0 mA/cm² above the band gap of 1.98 eV, of which a film 500 nm thick on a mirror, with no reflection at its front, absorbs 14.4. With only the radiative loss of a perfect absorber with that gap, a film's efficiency would be 22.4%.", "The remaining notes are on the crystal's structure and ground state.", "The crystal lies 68 meV per atom above another structure of this formula, one from the Materials Project in space group I-42d."]}, "run_times": {"this_property": ["HSE06 single point with band energies (8 atoms, 120 k-points, bands at 5 k-points): 18 s on 16 vCPUs (AMD EPYC).", "r²SCAN single point with independent-particle optics, 2 runs (8 atoms, 120 k-points): 14 s (1 k-point for the optics, 12 empty bands) and 3.1 min (27 empty bands) on 4 vCPUs (AMD EPYC).", "Together these used 18 vCPU-minutes."]}}